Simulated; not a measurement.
{"formula": "MnNi5Ga2", "space_group": "I4/mmm", "property": "magnetic moments under pressure", "method": {"name": "r²SCAN, from cells of slightly less and more volume with the shape and atoms relaxed, at 0 K", "program": "dft", "known_error": "In our tests of r²SCAN on three strongly magnetic metals, the net moment's fall with pressure was within 12% of the measured one in two of them, but three times too small in YFe₂, and in 29 crystals whose d ln m/d ln V was 1 or more, another meta-GGA found no magnetic order in half, and typically differed by a factor of two in the rest."}, "notes": ["The remaining notes are on the crystal's structure and ground state.", "r²SCAN can give a metal moments that are too large, or that the real one lacks, and can choose the wrong order."], "structure": {"cell": {"a": 3.754, "c": 13.152}, "sites": [["Mn", "2a", 0, 0, 0], ["Ni", "2b", 0, 0, 0.5], ["Ni", "8g", 0, 0.5, 0.1277], ["Ga", "4e", 0, 0, 0.2507]], "relaxed_in": "r²SCAN", "starting_structure": "a calculated one from the Alexandria database"}, "values": {"log_moment_slope_with_log_volume": 0.99, "hydrostatic_bulk_modulus_GPa": 177}, "ground_state": {"method": "r²SCAN", "program": "dft", "energy_above_hull_meV_per_atom": 72, "magnetic_order": "antiferromagnetic"}, "notes_on_the_results": {"notes": ["With 2% less and more volume (steps of 0.02 in ln V), and the shape and atoms relaxed, in the same magnetic order, the pressure changes by +3.70 and −3.36 GPa, which is a bulk modulus of 177 GPa. Each 1% of volume changes a by 0.32% and c by 0.35%.", "The integral of the spin density's size, which is 0.81 μB per atom, changes by −2.00% when squeezed and by +1.95% when stretched, so d ln m/d ln V is 0.99."]}, "run_times": {"this_property": ["r²SCAN relaxation in a fixed cell, 7 runs (16 atoms, 484 k-points, spin-polarised): from 16 s (1 step) to 37 s (3 steps) on 16 vCPUs (Intel Xeon), summing to 3.2 min."]}}